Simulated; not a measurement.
{"formula": "Cu2MnSnSe4", "space_group": "I-42m", "property": "orbital make-up of the electronic states", "method": {"name": "r²SCAN, with Löwdin's projections of the states", "program": "our DFT code", "known_error": "In our tests on 61 crystals, our DFT code and VASP agreed within 0.05 eV on a centre and 1 point on a share nine times in ten, but another choice of orbitals often changes a share by 10 to 60% of itself, and typically moves a centre by 0.1 eV, or by 0.3 for an early metal's d and 0.7 for a metal's p."}, "notes": ["Our DFT code projects the states on free atoms' orbitals, made orthogonal by Löwdin's method, and our own script averages over energy, so counts and shares are approximate.", "A shell's centre is the mean energy of the middle 80% of its filled states, over all its element's atoms, and its marks are the means around their 10% and 90% points. Its count includes its share of the bonds, so a formally empty shell has one too.", "Energies are from the valence-band top, and states are counted down to −12 eV, or −17 for Sn 5s, Sn 5p and Se 4p. A shell may have gaps between its marks, so its centre is a mean and needn't be a level. Weight in a distant band can pull a mark far out, and the centre too.", "The shares of the highest filled and the lowest empty state are means over any states that are degenerate with them. Those within 0.3 eV can differ, since a flatter band nearby can outweigh that state.", "The rest of the states lies in shells that aren't named, such as most elements' outer s, or in no orbital, as between the atoms. Most metals' empty p shells aren't projected on, so their neighbours' counts and shares take in part of that weight.", "These states are calculated without spin–orbit coupling, which would split Se 4p and Sn 5p, and could mix or swap the make-up of the band edges.", "The remaining notes are on the crystal's structure and ground state.", "The ground state's band edges weren't searched for again with spin–orbit coupling, so its gap with that may be too wide. The ground state's two gaps alone don't show whether spin–orbit coupling has inverted the bands.", "r²SCAN can choose the wrong magnetic order, or give one to a crystal that really has none."], "caution": "The crystal's structure or ground state is in some doubt; see the notes after the results.", "structure": {"cell": {"a": 5.763, "c": 11.413}, "sites": [["Cu", "4d", 0, 0.5, 0.25], ["Mn", "2a", 0, 0, 0], ["Sn", "2b", 0, 0, 0.5], ["Se", "8i", 0.2468, 0.2468, 0.1362]], "relaxed_in": "r²SCAN", "starting_structure": "a calculated one from the Materials Project"}, "values": {"filled_shells": {"Cu 3d": {"electrons_per_atom": 9.8, "centre_eV": -1.86, "lower_mark_eV": -3.6, "upper_mark_eV": -0.8}, "Mn 3d": {"electrons_per_atom": 5.3, "centre_eV": -3.38, "lower_mark_eV": -4.6, "upper_mark_eV": -1.7}, "Sn 5s": {"electrons_per_atom": 1.3, "centre_eV": -8.5, "lower_mark_eV": -14.3, "upper_mark_eV": -4.5}, "Sn 5p": {"electrons_per_atom": 2.0, "centre_eV": null, "lower_mark_eV": null, "upper_mark_eV": -1.8}, "Se 4p": {"electrons_per_atom": 4.8, "centre_eV": -3.67, "lower_mark_eV": -5.6, "upper_mark_eV": -0.9}}, "shares_within_0.3_eV_of_the_valence_band_top_percent": {"Se 4p": 47, "Cu 3d": 41, "Mn 3d": 7, "Sn 5p": 1, "the rest": 3}, "shares_within_0.3_eV_of_the_conduction_band_bottom_percent": {"Se 4p": 38, "Sn 5s": 17, "Mn 3d": 11, "Cu 3d": 9, "the rest": 25}, "shares_of_the_highest_filled_state_percent": {"Se 4p": 50, "Cu 3d": 38, "Mn 3d": 9, "Sn 5p": 1, "the rest": 3}, "shares_of_the_lowest_empty_state_percent": {"Se 4p": 30, "Sn 5s": 21, "Mn 3d": 7, "Cu 3d": 3, "the rest": 39}}, "ground_state": {"method": "r²SCAN", "program": "our DFT code", "energy_above_hull_meV_per_atom": 12, "magnetic_order": "antiferromagnetic"}, "notes_on_the_results": {"notes": ["Part of Sn 5p lies far down, among the s bands, which pull its lower mark down to −13.7 eV, and can pull its centre too, which comes out at −5.70 eV, so neither is given as a value.", "The remaining notes are on the crystal's structure and ground state.", "Calculated moments can open a gap as narrow as this crystal's in one that is really a metal, as r²SCAN's do in TaSe₂, though a real gap may also be wider."]}, "run_times": {"this_property": ["Our DFT code, r²SCAN single point with density of states (16 atoms, 6×6×6 k-mesh, 11×11×11 k-mesh for the density of states, spin-polarised): 3.0 min on 16 vCPUs (AMD EPYC)."]}}